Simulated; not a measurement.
{"formula": "CuInZrSeS2", "space_group": "Cmcm", "property": "Seebeck coefficient against doping and temperature", "of": {"carriers": "electrons"}, "method": {"name": "Boltzmann equation at a constant relaxation time, on HSE06's bands with spin–orbit coupling, as our own script fitted them to its levels and r²SCAN's", "program": "The DFT code and BoltzTraP2 26.3.1", "known_error": "In our tests on 16 doped crystals with gaps under 1 eV in r²SCAN, it missed 66 measured coefficients by 20 μV/K in the median, and nine in ten by under 70."}, "notes": ["BoltzTraP2 interpolated the bands from 383 k-points that symmetry leaves distinct, and misses further points near the edges by about 1 meV.", "Each mass is that of one parabolic band with as many electrons and the same conductivity or Seebeck coefficient. Those are of the electrons alone, and count the undoped crystal's own among them.", "While one sign of carrier conducts, the coefficient depends on how the relaxation time changes with energy, and not on its length. The second set of values has scattering in proportion to the density of states, which in doped crystals missed measurements by more, nearly always falling short, and sometimes had the wrong sign.", "The highest power factor is sought among the dopings of 10¹⁷ to 10²¹ per cm³ that give the coefficient the carriers' own sign, and leave the Fermi level within 0.5 eV of the gap.", "Doping only moves the Fermi level in the static crystal's bands, which is crude at 10²¹ per cm³. Phonon drag and polarons are left out, and whether the crystal can be so doped or so heated isn't calculated.", "The remaining notes are on the crystal's structure and ground state.", "r²SCAN puts Cu's and Ag's filled d levels too high, so such a compound's gap is typically 0.6 to 1.1 eV too narrow, and can close."], "caution": "Some of these results are doubtful; see the notes after them.", "values": {"net_doping_per_cm3": [1e+18, 1e+19, 1e+20, 1e+21], "seebeck_coefficient_microvolt_per_K": {"300 K": [-627, -430, -240, -70], "600 K": [-704, -506, -308, -117], "900 K": [-612, -541, -344, -149]}, "seebeck_coefficient_with_scattering_by_density_of_states_microvolt_per_K": {"300 K": [-537, -343, -178, -59], "600 K": [-661, -463, -272, -100], "900 K": [-399, -508, -316, -129]}, "seebeck_coefficient_by_axis_microvolt_per_K": {"a": {"300 K": [-627, -429, -239, -71], "600 K": [-705, -507, -310, -121], "900 K": [-682, -544, -347, -153]}, "b": {"300 K": [-658, -461, -273, -78], "600 K": [-724, -526, -327, -124], "900 K": [-405, -550, -356, -156]}, "c": {"300 K": [-622, -425, -240, -56], "600 K": [-690, -492, -294, -92], "900 K": [-316, -512, -320, -117]}}, "conductivity_over_relaxation_time_1e18_per_ohm_m_s": {"300 K": [0.036, 0.36, 3.6, 35], "600 K": [0.034, 0.34, 3.4, 32], "900 K": [0.038, 0.32, 3.2, 30]}, "conductivity_over_relaxation_time_by_axis_1e18_per_ohm_m_s": {"a": {"300 K": [0.089, 0.89, 8.9, 84], "600 K": [0.085, 0.85, 8.5, 81], "900 K": [0.09, 0.8, 8.0, 76]}, "b": {"300 K": [0.0039, 0.039, 0.41, 5.4], "600 K": [0.0047, 0.047, 0.47, 5.0], "900 K": [0.0065, 0.047, 0.47, 4.7]}, "c": {"300 K": [0.015, 0.15, 1.5, 14], "600 K": [0.014, 0.14, 1.3, 12], "900 K": [0.017, 0.12, 1.1, 9.7]}}, "undoped_seebeck_coefficient_microvolt_per_K": {"600 K": 5, "900 K": -21}, "undoped_seebeck_coefficient_with_scattering_by_density_of_states_microvolt_per_K": {"600 K": 591, "900 K": 328}, "undoped_seebeck_coefficient_by_axis_microvolt_per_K": {"a": {"600 K": -550, "900 K": -344}, "b": {"600 K": 617, "900 K": 393}, "c": {"600 K": 650, "900 K": 448}}, "undoped_conductivity_over_relaxation_time_1e18_per_ohm_m_s": {"600 K": 0.00034, "900 K": 0.02}, "undoped_conductivity_over_relaxation_time_by_axis_1e18_per_ohm_m_s": {"a": {"600 K": 0.00055, "900 K": 0.035}, "b": {"600 K": 0.00011, "900 K": 0.0063}, "c": {"600 K": 0.00036, "900 K": 0.019}}, "undoped_carriers_of_each_sign_per_cm3": {"600 K": 4700000000000000.0, "900 K": 3e+17}, "fermi_level_above_the_conduction_band_bottom_eV": {"300 K": [-0.11, -0.05, 0.02, 0.14], "600 K": [-0.29, -0.17, -0.04, 0.12], "900 K": [-0.48, -0.31, -0.12, 0.1]}, "conductivity_mass_in_electron_masses": {"300 K": [0.79, 0.79, 0.79, 0.82], "600 K": [0.82, 0.82, 0.82, 0.87], "900 K": [0.87, 0.87, 0.88, 0.94]}, "seebeck_mass_in_electron_masses": {"300 K": [2.8, 2.8, 2.9, 2.4], "600 K": [2.6, 2.6, 2.5, 2.2], "900 K": [2.3, 2.3, 2.2, 2.0]}, "highest_power_factor_over_relaxation_time_1e10_W_per_m_K2_s": {"300 K": 26, "600 K": 50, "900 K": 69}, "doping_at_that_power_factor_per_cm3": {"300 K": 3e+20, "600 K": 5e+20, "900 K": 7e+20}, "seebeck_coefficient_at_that_power_factor_microvolt_per_K": {"300 K": -152, "600 K": -170, "900 K": -178}, "gap_of_these_bands_eV": 1.06}, "structure": {"cell": {"a": 3.74, "b": 14.302, "c": 10.024}, "sites": [["Cu", "4c", 0, 0.464, 0.25], ["In", "4c", 0, 0.7577, 0.25], ["Zr", "4a", 0, 0, 0], ["Se", "4c", 0, 0.0745, 0.25], ["S", "8f", 0, 0.3806, 0.0572]], "relaxed_in": "r²SCAN", "starting_structure": "a calculated one from the Open Quantum Materials Database"}, "ground_state": {"method": "r²SCAN", "program": "dft", "energy_above_hull_meV_per_atom": 82, "magnetic_order": "none"}, "notes_on_the_results": {"notes": ["The bands are r²SCAN's, corrected by a fit to HSE06's own levels at 51 k-points. Near the edges the fit misses a point that is left out of it by about 10 meV, on average.", "The bands have a gap of 1.06 eV, against a gap of 0.63 eV in r²SCAN with spin–orbit coupling.", "Within 0.3 eV of their bottom, the conduction bands have minima at Γ (one valley), at the zone-boundary point k = (0.5, 0.5, 0) (one valley, 0.05 eV higher) and at the zone-boundary point k = (0, 1, 0.5) (one valley, 0.07 eV higher). Here k is in the reciprocal axes of the conventional cell. Near the valence band's top the fit misses one of HSE06's own levels by 32 meV. Valleys with a barrier of under 15 meV between them count as one.", "The undoped crystal's own electrons and holes change the coefficient by 10 μV/K or more up to 10¹⁸ per cm³ at 900 K, and the second set's often at heavier doping and lower temperature too. Those values hang on the gap, and on giving electrons and holes the same relaxation time.", "The undoped values hang on the gap, and the coefficient above all on the assumption that electrons and holes have the same relaxation time. At 900 K the two sets disagree even in its sign, so the bands alone don't settle it. At 600 K they hold only for a perfect crystal, since a real one's defects can outnumber so few carriers. At 600 K the coefficient can be tens of μV/K off, since the sums count no state over 18 kT from the Fermi level. At 300 K the gap is too wide for the sums to give them.", "The values without an axis are for grains of all orientations side by side. It can conduct under 5% as well along b as it does at best, so the coefficient there is of little use, and a few carriers of the other sign can set it."]}, "run_times": {"this_property": ["r²SCAN+SOC single point with band energies, 8 runs (12 atoms, 80 k-points): from 30 s (bands at 16 k-points) to 77 s (bands at 102 k-points) on 16 vCPUs, summing to 6.5 min.", "Gaussian-process model of a hybrid's correction to the bands, 4 runs: 1 to 2 s each on 4 vCPUs (AMD EPYC), summing to 5 s.", "HSE06+SOC single point with band energies, 4 runs (12 atoms, 20 k-points, light settings): from 2.2 min to 2.9 min (both of those: bands at 12 k-points) on 16 vCPUs (Intel Xeon), summing to 10 min.", "BoltzTraP2, band interpolation and Boltzmann transport (12 atoms, 9 bands, 383 irreducible k-points): 3 s on 4 vCPUs (AMD EPYC).", "BoltzTraP2, band interpolation and search for valleys (12 atoms, 9 bands, 383 irreducible k-points): 2 s on 4 vCPUs (AMD EPYC).", "Together these used 4.4 vCPU-hours."]}}